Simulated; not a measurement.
{"formula": "ZrC", "space_group": "Fm-3m", "property": "sound speeds, the Debye temperature, and rough estimates of the thermal conductivity", "method": {"name": "Christoffel's equation for sound, starting from the crystal as relaxed in vdW-DF2", "program": "VASP 6.6.1", "run_in": "vdW-DF2", "by_quantity": ["Debye temperature, longitudinal speed of sound, transverse speed of sound: vdW-DF2, from the elastic constants"], "in_general": "The elastic constants, from strained cells in the ground state's own method, give the speeds and the Debye temperature. Cahill's model gives the conductivity of a glass, and Slack's formula a rough one for the crystal, with no scattering calculated and the anharmonicity guessed from Poisson's ratio. In our test on 51 measured crystals, with r²SCAN's elastic constants, Slack's was typically off by a factor of 2.6, either way. The ground state's own program gives the stresses. Our own scripts fit the elastic constants to them, and apply the published formulas."}, "values": {"longitudinal_sound_speed_of_a_polycrystal_in_km/s": 7.97, "shear_sound_speed_of_a_polycrystal_in_km/s": 4.86, "Debye_mean_of_the_sound_speeds_in_km/s": 5.37, "highest_sound_speed_in_any_direction_in_km/s": 8.0, "lowest_sound_speed_in_any_direction_in_km/s": 4.83, "acoustic_impedance_of_a_polycrystal_in_MRayl": 49.7, "Debye_temperature_from_the_elastic_constants_in_K": 667, "least_lattice_thermal_conductivity_at_300_K_by_Cahill's_model_in_W/(m_K)": 1.32, "lattice_thermal_conductivity_at_300_K_by_Slack's_formula_in_W/(m_K)": null}, "structure": {"cell": {"a": 4.792}, "sites": [["Zr", "4a", 0, 0, 0], ["C", "4b", 0.5, 0.5, 0.5]], "relaxed_in": "vdW-DF2", "starting_structure": "a measured one from the Crystallography Open Database"}, "notes_on_the_results": {"notes": ["Sound, from the elastic constants by VASP's vdW-DF2: in a polycrystal 7.97 km/s lengthwise and 4.86 in shear, from a bulk modulus of 199 GPa, a shear modulus of 147 GPa and a density of 6.23 g/cm³. Its acoustic impedance is 49.7 MRayl.", "The three waves' speeds in km/s are 8.00, 4.83 and 4.83 along a. Over all directions they range from 4.83 to 8.00.", "Debye temperature: 667 K, from a mean speed of 5.37 km/s, which is over the single crystal's directions and weights the slowest waves most.", "Cahill's model gives 1.32 W/(m K) at 300 K for the conductivity that its lattice would have as a glass, which is roughly the least that it could have.", "In vdW-DF2 it is a metal, whose electrons carry and scatter heat, so Slack's estimate is left out."]}, "run_times": {"this_calculation": ["The learned potential PET-OMat, finite-difference Hessian to precondition DFT's relaxation, 2 runs (2 atoms): 1 s each on 4 vCPUs (AMD EPYC).", "VASP, vdW-DF2 relaxation in a fixed cell for the elastic constants, 2 runs (2 atoms, 24×24×24 k-mesh, 1 step): 73 to 80 s each on 16 vCPUs (AMD EPYC).", "Together these used 41 vCPU-minutes."]}}